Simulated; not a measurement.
{"defect": "a vacancy of N", "passivant": "H", "place": "1.5 Å into the amorphous Si₃N₄ from interface 1, the Ga face, (0001), of GaN under Si₃N₄", "stack": "Si₃N₄ on the polar faces of GaN", "series": ["the passivants of one N vacancy (at N240, a vacancy of N) in a stack of Si₃N₄ on the polar faces of GaN, by the passivant", "H at the N vacancy of amorphous Si₃N₄ in a stack of Si₃N₄ on the polar faces of GaN, by its depth at interface 1, the Ga face, (0001), of GaN under Si₃N₄", "H, at the vacancy that N240 leaves in a stack of Si₃N₄ on the polar faces of Al₀.₂₅Ga₀.₇₅N, and in stacks of the same bonding, by the channel's share of Al"], "model": "The clean cell has 292 atoms and is 11.5 × 11.5 Å in the plane. It repeats 12 Å of GaN and 11 Å of amorphous Si₃N₄, with no vacuum. In the plane the GaN has r²SCAN's lattice constant (a = 3.184 Å). The film is one small network of about 3.0 g/cm³, which stands in for the glass. 10% of its atoms are H, which its band edges and permittivity leave out. Interface 1 has 13 Ga–N bonds to the film. Interface 2 has seven N–Si bonds to the film, with three threefold N atoms left unbonded to it. Both faces' bonding was chosen by counting electrons, to fill every bond and to offset the crystal's polarisation. In r²SCAN the highest filled level, which lies mostly on N in the film, is 0.4 eV over the channel's valence edge. The cell has one twofold N atom, five fourfold N atoms and one fivefold Si atom. The cell is one of 48 networks that were annealed by switching bonds under a model of springs, with 21 H atoms on chosen sorts of site. The learned potential PET-MAD relaxed the lowest, and r²SCAN chose among eight for a low energy, a clean gap, a small field in the channel and a usual density. The cell was aged until 47 anneals and pushes with PET-MAD proposed nothing that r²SCAN put 0.01 eV lower. r²SCAN then relaxed its atoms and its period. A real interface has many local structures, and this is only one.", "method": "Plane-wave PAW DFT in our DFT code, with waves that fade out about a cutoff of 510 eV and end at 561, the one k-point (¼, ¼, ¼) and 0.01 eV of Gaussian smearing. The meta-GGA r²SCAN and the screened hybrid HSE06 each relaxed all the atoms, at a fixed lattice. The learned potential PET-MAD, which knows no charge, relaxed 72 starts of the bare defect and 86 with the passivant, and proposed their forms. Rough neutral single points, and then the relaxed states' orbitals, suggested which charges could be stable with the Fermi level between about 0.0 and 4.8 eV on HSE06's scale below. No charge past ±4 was tried, nor past ±2 in a cell that differs from the clean one only by an O atom or an added H. r²SCAN relaxed the likeliest forms, and any that were built by rule, with the charge +3, +2, +1, 0, −1, −2 or −3 when bare and +2, +1, 0 or −2 with the passivant. In each charge that the bare defect or the passivated one held, it also relaxed any new form among the lowest two that another learned potential found from those forms and 32 or more distortions. For the bare and the passivated defect that search had two rounds, whose starts and forms are counted together, repeats included. The second had more and other distortions, and handed up to twice as many forms to r²SCAN. HSE06 relaxed the lowest of them, and further starts. Each charge's lowest state was then solved again with a free spin and a search for lower electronic states. A charge counts only if it stays at the defect, and its periodic images are removed by this study's own solution of Komsa and Pasquarello's model for layered dielectrics. The single points are only of the charges that HSE06 holds. So small a cell can't show a shallow level. A layer's band edges are calculated apart, in the same functional on a k-mesh, and lined up by the potential at its inner atoms. They are the bulk material's, and lack a thin layer's confinement, though a monolayer's are those of the lone sheet. A crystal's have r²SCAN's shift from spin–orbit coupling, which nothing else has, and a glass's lie in the tails of its bands. No energy has vibrations or temperature.", "known_errors": "Against 10 measured activation energies of H₂'s reaction with dangling bonds and of the H's loss, with zero-point terms, HSE06 was 0.35 eV off on average (16% of their size). That missed our marks, but beat predicting no change between like cases. The others' mean misses were: HISS 0.36 eV (17%), r²SCAN 0.39 eV (18%). At the Si and Ge of a channel, its barriers counted from H₂ in the gas were on average 0.33 eV too low (21%), and its energies to free an H atom 0.48 eV too high (18%). Some of the measured barriers count from H₂ dissolved in the oxide, which could move that first error by 0.1 eV (6%) either way. Those are all in Si, SiGe, SiC or SiO₂, and no other material's, passivant's or step's energy was checked. r²SCAN's anharmonic X–H stretches were on average 2.6% from 12 measured ones, some of them on free surfaces. That failed our check, as it did no better between like cases than predicting no change. Against 10 measured levels of dangling bonds at Si and SiC under SiO₂, HSE06 was 0.58 eV off on average (28% of the gap). That failed our check, as it did no better between like cases than predicting no change. On Si its +1/0 levels were on average 0.31 eV too low (28%), and its 0/−1 levels 0.13 eV too high (12%). On SiC those of a C adatom over a second-layer C, which may not be the measured centre, were 2.01 eV too high (62%). On the hollow site, which was tried afterwards, its +1/0 level was 0.43 eV too low (13%), and its 0/−1 level 0.92 eV too high (28%). Against 46 measured levels of main-group defects in bulk crystals, placed in the middle of such stacks' channels, HSE06 gave a value for 43, and was 0.13 eV off on average (7% of the gap). That missed our marks, but beat predicting no change between like cases. Against 24 measured levels of transition metals placed likewise, HSE06 was 0.18 eV off on average (13% of the gap). That passed our check. Against 9 measured levels in insulators, which are less surely assigned, HSE06 gave a value for 7, and was 0.54 eV off on average (8% of the insulator's calculated gap), mostly too low. That missed our marks, but beat predicting no change between like cases. Against 36 measured valence offsets at insulators, HSE06 was 0.73 eV off on average (36% of their size), mostly too low. That missed our marks, but beat predicting no change between like cases. HSE06's isotropic hyperfine couplings were a median of 22% from 9 measured ones. That missed our marks, but beat predicting no change between like cases. This stack's HSE06 barrier for holes from amorphous Si₃N₄ into GaN, at its (0001) face, is 0.10 eV (23%) over the median of 4 laboratories' measurements, which span 1.6 eV. This stack's HSE06 barrier for holes from GaN into amorphous Si₃N₄, at its (000-1) face, is 0.51 eV (11% of the latter layer's calculated gap) under the median of 2 laboratories' measurements. At the nitride's K centre (a dangling bond on Si with three N behind it), HSE06 had the neutral's spin on that Si, as measured, at 6 of 6 sites, and the measured negative U at 2 of 6 sites (with no value at 1). The mean of its two levels was 1.22 eV too low (27% of the gap). This is no independent check. A 4×4 k-mesh moved r²SCAN's formation energies of seven defects by up to 0.03 eV (about 1%) in a stack on Si that is 12 Å wide, and a Si vacancy's by 0.18 eV (about 5%) in one of 11 Å. The search for forms had one round unless the method says two, and it can miss a lower one, above all in a glass. After one round, a harder search put some charge over 0.1 eV lower in r²SCAN in 18 of 70 random defects, by 0.55 eV on average (19% of those formation energies) and up to 1.3. After two, a third round did so in 8 of 50 others, by 0.47 eV on average (23% of those formation energies) and up to 1.0. A state with fewer than two unpaired electrons had our DFT code's light search for lower electronic states, and its standard one lowered none of 180 such states. In 139 defects, VASP's r²SCAN levels on the same structures differed by 0.02 eV on average (0.8% of the first layer's HSE06 gap). In 73 cases drawn at random, a wider search from another seed found a passivated form over 0.1 eV lower in r²SCAN for 21, by up to 3.44 eV (74% of its binding energy). In 69 cases, VASP's r²SCAN binding energy on the same structures differed by 0.03 eV on average (0.5%).", "notes": ["In HSE06's charge +2 the passivant has left the vacancy's neighbours, and bonds only to N276. That charge's energies and levels are those of the open vacancy with the passivant beside it.", "In HSE06's charge +1 the passivant has left the vacancy's neighbours, and bonds only to N291. The stack's own H159 lies within 1.2 Å of the vacant site, so that charge's energies and levels aren't those of an open vacancy.", "In HSE06's charge 0 the passivant has left the vacancy's neighbours, and bonds only to N291. The stack's own H159 lies within 1.2 Å of the vacant site, so that charge's energies and levels aren't those of an open vacancy.", "The lone interstitial: In HSE06's charge +1 it brings the new bonds N175–H293 and Si224–N239.", "In HSE06 the valence band of amorphous Si₃N₄ reaches into the gap of GaN, to 0.49 eV, so a level or a Fermi level under that lies in that band.", "Bare: In charge 0 the atoms ended in different forms in HSE06 and r²SCAN, so part of their difference is one of structure.", "Bare: In HSE06's charge +1, 0 and −1 one of the stack's own H atoms has left its bond (N153–H154), which makes another defect. Its energy and levels include that reaction.", "Bare: The defect may have further levels in its own layer's wider gap, since a charge whose orbital lies in the bands of GaN can't be kept on it here.", "With the passivant: In charge +2 the atoms ended in different forms in HSE06 and r²SCAN, so part of their difference is one of structure.", "With the passivant: In HSE06's charge +2, +1 and 0 one of the stack's own H atoms has left its bond (N153–H154, Ga136–H159 and N185–H186), which makes another defect. Its energy and levels include that reaction.", "With the passivant: The defect may have further levels in its own layer's wider gap, since a charge whose orbital lies in the bands of GaN can't be kept on it here.", "With the passivant: A level within about 1 eV of an edge of amorphous Si₃N₄ may be that of a carrier which the glass traps by itself, beside the defect."], "conventions": "Edges, levels and orbitals count from each functional's own valence edge of GaN, where that layer comes nearest to the bare defect, though a lone interstitial inside that layer counts from the edge at its own place. A built-in field makes that edge vary with depth, which moves any energy that changes the charge. A binding energy is what it takes to remove the passivant, and a reaction energy is negative where passivation gives energy off. An energy at an edge or at mid-gap has the Fermi level there in GaN, and each defect in its lowest held charge. Atoms keep their numbers in the clean stack, added ones follow those, and z runs across the layers. Each near atom is at its periodic image nearest the defect, so a bond may cross the cell's edge. An IAO charge is an atom's charge in our DFT code's intrinsic atomic orbitals.", "band_edges_eV": {"HSE06": {"GaN": {"valence": 0.0, "conduction": 3.21}, "amorphous Si₃N₄": {"valence": 0.49, "conduction": 4.93}}, "HISS": {"GaN": {"valence": 0.0, "conduction": 4.06}, "amorphous Si₃N₄": {"valence": 0.39, "conduction": 5.67}}, "TASK": {"GaN": {"valence": 0.0, "conduction": 3.11}, "amorphous Si₃N₄": {"valence": 0.56, "conduction": 5.07}}, "r²SCAN": {"GaN": {"valence": 0.0, "conduction": 2.36}, "amorphous Si₃N₄": {"valence": 0.55, "conduction": 4.11}}, "G₀W₀ from HSE06, in the bulk crystal, on HSE06's scale, with no like correction to the defect's levels": {"known_error": "G₀W₀'s edges aren't shown to be better than the hybrids'. It has no vertex terms or vibrations, its gap of Si is 1.41 eV, or 26% over the 1.12 measured at room temperature, and a start from r²SCAN made seven crystals' gaps 6 to 15% narrower.", "GaN": {"valence": -0.8, "conduction": 3.11}}}, "binding_energy_eV": {"against a free H atom": {"with both in charge +1": {"HSE06": 2.16, "HISS": 2.12, "r²SCAN": 2.3}, "with both in charge 0": {"HSE06": 3.82, "HISS": 3.77, "r²SCAN": 3.89}, "at the valence edge": {"HSE06": 4.41, "HISS": 4.83, "r²SCAN": 3.88}, "at mid-gap": {"HSE06": 2.85, "HISS": 2.81, "r²SCAN": 3.16}, "at the conduction edge": {"HSE06": 2.64, "HISS": 2.09, "r²SCAN": 2.95}}, "against interstitial H, as found at one place 1.8 Å into the amorphous Si₃N₄": {"at the valence edge, where HSE06 gives that the charge +1": {"r²SCAN": -1.28}, "at mid-gap, where HSE06 gives that the charge +1": {"HSE06": -1.27, "r²SCAN": -0.82}, "at the conduction edge, where HSE06 gives that the charge +1": {"HSE06": 0.13, "r²SCAN": 0.16}}}, "reaction_energy_at_mid-gap_eV": {"exchanging atoms with H₂ molecules": {"HSE06": -0.58, "r²SCAN": -0.82}}, "effect on the gap of GaN": {"bare, it has a deep level in the gap; with the passivant, it has a deep level in the gap, but in charge +2 and 0 the passivant has left the vacancy": ["HSE06", "HISS", "TASK", "r²SCAN"]}, "lowest_held_charges_as_the_Fermi_level_rises_through_that_gap": {"bare": {"HSE06": ["+1", "−1"], "HISS": ["+1", "−1"], "TASK": ["+1", "−1"], "r²SCAN": ["+1", "−1"]}, "passivated": {"HSE06": ["+2", "0"], "HISS": ["+2", "0"], "TASK": ["+2", "0"], "r²SCAN": ["+2", "0"]}}, "charge_transition_levels_eV": {"bare": {"+1/0, which are never the lowest together in HSE06": {"HSE06": 2.58, "HISS": 3.07, "TASK": 2.08, "r²SCAN": 1.91}, "+1/−1": {"HSE06": 2.3, "HISS": 2.72, "TASK": 1.7, "r²SCAN": 1.67}, "0/−1, which are never the lowest together in HSE06": {"HSE06": 2.03, "HISS": 2.37, "r²SCAN": 1.43}}, "passivated": {"+2/+1, which are never the lowest together in HSE06": {"HSE06": 2.25, "HISS": 2.71, "TASK": 1.69, "r²SCAN": 1.58}, "+2/0": {"HSE06": 1.58, "HISS": 2.07, "TASK": 0.99, "r²SCAN": 0.95}, "+1/0, which are never the lowest together in HSE06": {"HSE06": 0.91, "HISS": 1.43, "TASK": 0.3, "r²SCAN": 0.32}}}, "agreement_of_the_functionals": {"spread_of_the_binding_energy_at_mid-gap": "0.35 eV, or 12% of HSE06's binding energy", "all_give_the_reaction_with_the_elements_one_sign": true}, "bare_at_mid-gap_in_HSE06": [{"charge": "+1", "net_spin_moment_mu_B": 0, "atoms": [{"atom": "Si229", "bonds_angstrom": {"N291": 1.744, "N285": 1.772, "N242": 1.797, "Si218": 2.461}, "bond_angles_degrees": [88.7, 89.4, 93.9, 98.9, 129.5, 139.9], "iao_charge": 0.97, "iao_charge_in_the_clean_stack": 1.46}, {"atom": "Si218", "bonds_angstrom": {"N276": 1.75, "N269": 1.759, "N153": 1.767, "Si229": 2.461}, "bond_angles_degrees": [92.2, 104.5, 109.7, 113.3, 117.3, 118.5], "iao_charge": 1.2, "iao_charge_in_the_clean_stack": 1.47}, {"atom": "Ga142", "bonds_angstrom": {"N121": 1.872, "N126": 1.875, "N135": 1.885}, "bond_angles_degrees": [116.7, 118.0, 120.1], "iao_charge": 0.93, "iao_charge_in_the_clean_stack": 0.89}, {"atom": "N153", "bonds_angstrom": {"Si218": 1.767, "Si200": 1.799, "Ga144": 1.99}, "bond_angles_degrees": [115.7, 117.3, 119.5], "iao_charge": -1.03, "iao_charge_in_the_clean_stack": -0.89}, {"atom": "H154", "bonds_angstrom": {"N272": 1.025}, "iao_charge": 0.32, "iao_charge_in_the_clean_stack": 0.32}], "distances_across_the_defect_angstrom": {"Si229–Si218": 2.46, "Si229–Ga142": 3.98, "Si218–Ga142": 4.06}, "new_bonds_angstrom": {"H154–N272": 1.03, "Si218–Si229": 2.46}, "broken_bonds_angstrom": {"N153–H154": 2.28}, "largest_move_of_a_host_atom_angstrom": {"within 5 Å": 1.41, "beyond": 0.2}, "localised_orbitals": [{"eV": 3.53, "spin": "both", "filling": 0.0, "share_on_the_near_atoms": 0.53, "largest_shares": {"Ga142": 0.24, "Si229": 0.07, "N135": 0.06, "N121": 0.05}}], "included_correction_for_periodic_images_eV": 0.1}], "passivated_in_HSE06": [{"charge": "+2", "net_spin_moment_mu_B": 0, "atoms": [{"atom": "H293", "bonds_angstrom": {"N276": 1.04}, "iao_charge": 0.31}, {"atom": "N153", "bonds_angstrom": {"Si218": 1.741, "Si200": 1.811, "Ga144": 2.004}, "bond_angles_degrees": [115.9, 116.7, 120.4], "iao_charge": -1.03, "iao_charge_in_the_clean_stack": -0.89}, {"atom": "H154", "bonds_angstrom": {"N272": 1.024}, "iao_charge": 0.32, "iao_charge_in_the_clean_stack": 0.32}], "new_bonds_angstrom": {"H154–N272": 1.02, "Si218–Si229": 2.44, "N276–H293": 1.04}, "broken_bonds_angstrom": {"N153–H154": 2.25}, "largest_move_of_a_host_atom_angstrom": {"within 5 Å": 0.65, "beyond": 1.42}, "included_correction_for_periodic_images_eV": 0.41}, {"charge": "+1", "net_spin_moment_mu_B": 1, "atoms": [{"atom": "H293", "bonds_angstrom": {"N291": 1.022}, "iao_charge": 0.31}, {"atom": "Ga136", "bonds_angstrom": {"N121": 1.955, "N122": 1.971, "N129": 1.971}, "bond_angles_degrees": [108.2, 108.9, 110.1], "iao_charge": 0.53, "iao_charge_in_the_clean_stack": 0.68}, {"atom": "H159", "bonds_angstrom": {"Ga142": 1.657}, "iao_charge": -0.2, "iao_charge_in_the_clean_stack": -0.18}], "new_bonds_angstrom": {"Ga142–H159": 1.66, "Si218–Si229": 2.39, "N291–H293": 1.02}, "broken_bonds_angstrom": {"Ga136–H159": 3.37}, "largest_move_of_a_host_atom_angstrom": {"within 5 Å": 2.75, "beyond": 0.22}, "hirshfeld_spins": {"Ga136": 0.44, "N121": 0.07, "N122": 0.07}, "hyperfine_couplings_MHz": [{"atom": "Ga136", "isotope": "Ga-69", "isotropic": 1945.4, "principal_values": [1844.5, 1845.5, 2146.2]}, {"atom": "N122", "isotope": "N-14", "isotropic": 27.2, "principal_values": [23.8, 23.9, 34.0]}, {"atom": "N121", "isotope": "N-14", "isotropic": 25.6, "principal_values": [21.9, 22.0, 32.7]}, {"atom": "N129", "isotope": "N-14", "isotropic": 20.9, "principal_values": [17.9, 17.9, 26.8]}], "localised_orbitals": [{"eV": 1.29, "spin": "up", "filling": 1.0, "share_on_the_near_atoms": 0.69, "largest_shares": {"Ga136": 0.35, "H186": 0.13, "N121": 0.08, "N122": 0.08}}, {"eV": 3.25, "spin": "down", "filling": 0.0, "share_on_the_near_atoms": 0.61, "largest_shares": {"Ga136": 0.3, "H186": 0.11, "N121": 0.06, "N122": 0.06}}], "included_correction_for_periodic_images_eV": 0.13}, {"charge": "0", "net_spin_moment_mu_B": 0, "atoms": [{"atom": "H293", "bonds_angstrom": {"N291": 1.024}, "iao_charge": 0.3}, {"atom": "Ga136", "bonds_angstrom": {"N121": 1.905, "N129": 1.908, "H186": 1.918, "N122": 1.92}, "bond_angles_degrees": [95.8, 98.6, 111.2, 114.5, 114.6, 120.6], "iao_charge": 0.86, "iao_charge_in_the_clean_stack": 0.68}, {"atom": "H159", "bonds_angstrom": {"Ga142": 1.585}, "iao_charge": -0.19, "iao_charge_in_the_clean_stack": -0.18}, {"atom": "N185", "bonds_angstrom": {"Si193": 1.71, "Si199": 1.771, "Si194": 1.809}, "bond_angles_degrees": [92.8, 130.3, 132.1], "iao_charge": -1.1, "iao_charge_in_the_clean_stack": -1.0}, {"atom": "H186", "bonds_angstrom": {"Si194": 1.611, "Ga136": 1.918}, "bond_angles_degrees": [160.5], "iao_charge": -0.21, "iao_charge_in_the_clean_stack": 0.3}, {"atom": "Si194", "bonds_angstrom": {"H186": 1.611, "N280": 1.788, "N242": 1.805, "N185": 1.809, "N291": 1.949}, "iao_charge": 1.33, "iao_charge_in_the_clean_stack": 1.47}, {"atom": "N277", "bonds_angstrom": {"Si197": 1.646, "Si226": 1.651}, "bond_angles_degrees": [133.1], "iao_charge": -1.19, "iao_charge_in_the_clean_stack": -1.11}], "new_bonds_angstrom": {"Ga136–H186": 1.92, "Ga142–H159": 1.59, "N185–Si194": 1.81, "H186–Si194": 1.61, "Si218–Si229": 2.36, "N291–H293": 1.02}, "broken_bonds_angstrom": {"Ga136–H159": 3.47, "N185–H186": 2.57, "Si194–N277": 3.42}, "largest_move_of_a_host_atom_angstrom": {"within 5 Å": 2.89, "beyond": 0.67}, "included_correction_for_periodic_images_eV": -0.05, "near_atoms_angstrom": {"H293": [0.0, 0.0, 0.0], "N291": [-0.5, -0.29, 0.85], "H160": [1.12, 0.28, -0.89], "Si203": [0.59, 0.22, 2.17], "Si229": [-0.97, -1.99, 1.08], "Si194": [-2.35, 0.31, 0.93], "H159": [-1.41, -2.0, -0.81], "Ga137": [0.85, 0.16, -2.45], "N281": [0.9, 1.79, 1.66], "H186": [-2.5, 0.34, -0.67], "N241": [2.19, -0.43, 1.8], "N185": [-1.92, 2.05, 1.16], "Si193": [-0.41, 2.87, 1.15], "Si201": [3.07, 0.52, 0.48], "N121": [-0.94, -0.32, -3.03], "N242": [-2.61, -1.42, 1.37], "H154": [2.1, -2.65, 0.04], "Ga142": [-1.41, -2.11, -2.39], "Ga136": [-2.3, 0.9, -2.5], "Si197": [-2.42, -1.74, 3.11], "N280": [-3.93, 0.83, 1.6], "N122": [-1.81, 2.71, -2.92], "Si199": [-3.4, 2.4, 2.06], "N277": [-2.54, -0.55, 4.23], "N129": [-4.07, 0.41, -3.04], "Si226": [-3.69, -0.17, 5.36]}}], "hydrogen's_vibrations_in_r²SCAN": {"charge": "0", "stretches_with_only_that_bond's_atoms_moving_per_cm": [{"bond": "N291–H293", "length_angstrom": 1.028, "with_H": {"harmonic": 3188, "anharmonic_fundamental": 2945}, "with_D": {"harmonic": 2330, "anharmonic_fundamental": 2201}}], "harmonic_modes_of_its_H_with_all_other_atoms_held_per_cm": [964, 1078, 3087], "their_zero_point_energy_eV": {"H": 0.318, "D": 0.225}}, "higher_forms_with_the_passivant": {"charge +2": {"HSE06": [{"eV_higher": 0.05, "net_spin_moment_mu_B": 0, "new_bonds_angstrom": {"Ga142–H160": 1.62, "Si218–Si229": 2.37, "N291–H293": 1.01}, "broken_bonds_angstrom": {"Ga137–H160": 3.76, "Si194–N291": 3.31}}], "r²SCAN": [{"eV_higher": 0.08, "net_spin_moment_mu_B": 0, "new_bonds_angstrom": {"Ga142–H160": 1.63, "Si218–Si229": 2.38, "N291–H293": 1.02}, "broken_bonds_angstrom": {"Ga137–H160": 3.66}}, {"eV_higher": 0.16, "net_spin_moment_mu_B": 0, "new_bonds_angstrom": {"Si218–Si229": 2.44, "N291–H293": 1.02}}, {"eV_higher": 0.83, "net_spin_moment_mu_B": 0, "new_bonds_angstrom": {"N153–H293": 1.03, "H154–N272": 1.02, "Si218–Si229": 2.41}, "broken_bonds_angstrom": {"N153–H154": 2.51}}, {"eV_higher": 0.95, "net_spin_moment_mu_B": 0, "new_bonds_angstrom": {"Si218–N290": 2.07, "Si229–H293": 1.48}}, {"eV_higher": 1.07, "net_spin_moment_mu_B": 0, "new_bonds_angstrom": {"Si218–Si229": 2.41, "N276–H293": 1.03}}, {"eV_higher": 1.23, "net_spin_moment_mu_B": 0, "new_bonds_angstrom": {"N153–H293": 1.03, "Si200–N243": 1.94, "Si218–Si229": 2.39}, "broken_bonds_angstrom": {"N153–Si200": 3.52}}]}, "charge +1": {"HSE06": [{"eV_higher": 0.05, "net_spin_moment_mu_B": 1, "new_bonds_angstrom": {"Si218–Si229": 2.41, "N291–H293": 1.02}}], "r²SCAN": [{"eV_higher": 0.05, "net_spin_moment_mu_B": 1, "new_bonds_angstrom": {"Si218–Si229": 2.42, "N291–H293": 1.02}}, {"eV_higher": 0.09, "net_spin_moment_mu_B": 1, "new_bonds_angstrom": {"Ga142–H160": 1.65, "Si218–Si229": 2.38, "N291–H293": 1.02}, "broken_bonds_angstrom": {"Ga137–H160": 3.43}}, {"eV_higher": 0.19, "net_spin_moment_mu_B": 1, "new_bonds_angstrom": {"Ga142–H160": 1.64, "Si218–Si229": 2.38, "N291–H293": 1.02}, "broken_bonds_angstrom": {"Ga137–H160": 3.54, "Si194–N291": 3.09}}]}, "charge 0": {"r²SCAN": [{"eV_higher": 0.47, "net_spin_moment_mu_B": 0, "new_bonds_angstrom": {"Ga142–H293": 1.6, "Si218–Si229": 2.4}}, {"eV_higher": 0.75, "net_spin_moment_mu_B": 0, "new_bonds_angstrom": {"Ga142–Si229": 2.53, "Si218–Si229": 2.44, "N291–H293": 1.01}, "broken_bonds_angstrom": {"Si229–N285": 2.81}}, {"eV_higher": 0.98, "net_spin_moment_mu_B": 0, "new_bonds_angstrom": {"Ga142–H154": 1.63, "Si218–Si229": 2.4, "N242–H293": 1.02}, "broken_bonds_angstrom": {"N153–H154": 3.71}}, {"eV_higher": 1.23, "net_spin_moment_mu_B": 0, "new_bonds_angstrom": {"Ga142–Si229": 2.55, "Si218–H293": 1.6, "Si229–H293": 1.66}, "broken_bonds_angstrom": {"Si229–N285": 2.96}}, {"eV_higher": 1.37, "net_spin_moment_mu_B": 0, "new_bonds_angstrom": {"Ga142–H293": 1.72, "H154–Si218": 1.67, "H154–Si229": 1.55, "Si229–H293": 1.73}, "broken_bonds_angstrom": {"N153–H154": 2.37}}, {"eV_higher": 1.68, "net_spin_moment_mu_B": 0, "new_bonds_angstrom": {"Ga142–H159": 1.67, "H159–Si229": 1.8, "Si218–Si229": 2.39, "N291–H293": 1.04}, "broken_bonds_angstrom": {"Ga136–H159": 3.23}}]}}, "charges_tried_and_not_held_with_the_passivant": {"r²SCAN": {"−2": "an electron lay in the stack's own empty states, wholly or in part"}}, "run_times": ["r²SCAN relaxation in our DFT code, 56 runs (291 to 293 atoms): 60 to 573 s each on 16 vCPUs (AMD EPYC, Intel Xeon).", "search of the defect's forms with the learned potential PET-MAD, 6 runs (291 to 293 atoms): 298 to 554 s each on 16 vCPUs (AMD EPYC, Intel Xeon).", "r²SCAN single point with a search for lower states in our DFT code, 10 runs (291 to 293 atoms): 124 to 381 s each on 16 vCPUs (AMD EPYC, Intel Xeon).", "r²SCAN rough single points on the proposed forms in our DFT code, 17 runs (291 to 293 atoms): 28 to 299 s each on 16 vCPUs (AMD EPYC, AMD EPYC 9755, Intel Xeon, Intel Xeon 6975P-C, Intel Xeon Platinum 8488C).", "relaxations with a learned potential, and not DFT, 19 runs (291 to 293 atoms): 6 to 19 s each on one shared H100.", "HSE06 relaxation in our DFT code, 5 runs (291 to 292 atoms): 333 to 727 s each on 16 vCPUs (AMD EPYC, Intel Xeon).", "HSE06 single point with a search for lower states in our DFT code (292 atoms): 599 s on 32 vCPUs (AMD EPYC).", "HSE06 relaxation in our DFT code, 2 runs (291 atoms): 540 to 569 s each on 32 vCPUs (AMD EPYC, Intel Xeon).", "HSE06 single point with a search for lower states in our DFT code, 6 runs (291 to 293 atoms): 35 to 49 s each on one H200.", "HISS single point with a search for lower states in our DFT code, 3 runs (291 atoms): 49 to 65 s each on one H200.", "HISS single point with a search for lower states in our DFT code (292 atoms): 620 s on 32 vCPUs (AMD EPYC).", "TASK single point with a search for lower states in our DFT code, 4 runs (291 to 292 atoms): 135 to 289 s each on 16 vCPUs (AMD EPYC, Intel Xeon).", "r²SCAN relaxation in our DFT code, 31 runs (292 atoms): 12 to 25 s each on one H100.", "r²SCAN single point with a search for lower states in our DFT code, 5 runs (292 atoms): 12 to 20 s each on one H100.", "HSE06 relaxation in our DFT code, 5 runs (292 atoms): 17 to 30 s each on one H100.", "HSE06 single point with a search for lower states in our DFT code, 3 runs (292 atoms): 39 to 75 s each on one H100.", "HISS single point with a search for lower states in our DFT code, 3 runs (292 atoms): 54 to 94 s each on one H100.", "TASK single point with a search for lower states in our DFT code, 3 runs (292 atoms): 13 to 16 s each on one H100.", "r²SCAN displacements of hydrogen in our DFT code (292 atoms): 760 s on 16 vCPUs (AMD EPYC 9755).", "HSE06 relaxation in our DFT code, 3 runs (293 atoms): 15 to 26 s each on one H200."]}